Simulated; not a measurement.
{"formula": "Y5Sc", "space_group": "Cmmm", "property": "a calculation that gave no result", "of": {"calculation": "magnetocrystalline anisotropy", "settings": {"functional": "r2SCAN", "self-consistent": false}}, "method": {"name": "magnetocrystalline anisotropy, for the crystal as relaxed in r²SCAN", "program": "dft"}, "notes": ["The remaining notes are on the crystal's structure and ground state.", "r²SCAN can give a metal moments that are too large, or that the real one lacks, and can choose the wrong order."], "caution": "The crystal's structure or ground state is in some doubt; see the notes after the results.", "structure": {"cell": {"a": 5.201, "b": 14.282, "c": 5.204}, "sites": [["Y", "2a", 0, 0, 0], ["Y", "4i", 0, 0.3328, 0], ["Y", "4j", 0, 0.1663, 0.5], ["Sc", "2c", 0.5, 0, 0.5]], "relaxed_in": "r²SCAN", "starting_structure": "a calculated one from the Alexandria database"}, "ground_state": {"method": "r²SCAN", "program": "dft", "energy_above_hull_meV_per_atom": 71, "magnetic_order": "ferromagnetic"}, "notes_on_the_results": {"notes": ["The anisotropy is not settled, since the spins' response to spin–orbit coupling could not be solved.", "The remaining notes are on the crystal's structure and ground state.", "Another structure of this formula, one from OQMD in space group P-62m, lies 50 meV per atom below the crystal."]}, "run_times": {"this_calculation": ["r²SCAN single point with force-theorem magnetic anisotropy, stopped by an error (6 atoms, 300 k-points, spin-polarised): 48 s on 16 vCPUs (Intel Xeon)."]}}